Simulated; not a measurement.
{"formula": "Rb3Pr3P4S16", "space_group": "P-1", "property": "point defect", "of": {"defect": "F on S's site", "site": ["S", "2i", 0.2732, 0.0803, 0.7038]}, "method": {"name": "HSE06 supercell at one k-point, with the atoms held where r²SCAN+rVV10 left them after a search in PBEsol, and corrected for its size", "program": "VASP 6.6.1, with our DFT code for the band gap and the permittivities, and pydefect 0.10.1 for the correction"}, "notes": ["Only the nearest neighbours are listed, so longer bonds may be left out.", "The remaining notes are on the crystal's structure and ground state.", "Pr is calculated as trivalent, with its 4f electrons held in the core, so their moment and levels are left out. Its PAW file is pslibrary's, regenerated with an added f projector that was set by agreement with VASP.", "The gap in r²SCAN+rVV10 is usually too narrow, but the 4f levels that are left out, above all Pr's and Tb's, can really lie inside a wide gap, and make the real one narrower still."], "caution": "Some of these results are doubtful; see the notes after them.", "values": {"host_band_gap_eV": 3.27, "stable_charges": [1, -1], "transition_levels": [{"charges": "+1/-1", "above_valence_band_eV": 1.69, "below_conduction_band_eV": 1.58}]}, "structure": {"cell": {"a": 9.267, "b": 10.505, "c": 14.499, "alpha": 83.52, "beta": 87.93, "gamma": 80.34}, "sites": [["Rb", "2i", 0.1105, 0.1901, 0.2537], ["Rb", "2i", 0.231, 0.4207, 0.6492], ["Rb", "2i", 0.2934, 0.9181, 0.923], ["Pr", "2i", 0.2462, 0.4685, 0.9978], ["Pr", "2i", 0.2571, 0.7193, 0.2644], ["Pr", "2i", 0.2681, 0.9836, 0.5254], ["P", "2i", 0.0329, 0.2791, 0.9021], ["P", "2i", 0.0528, 0.7465, 0.489], ["P", "2i", 0.4944, 0.4281, 0.1848], ["P", "2i", 0.4928, 0.0647, 0.6853], ["S", "2i", 0.0011, 0.6839, 0.9612], ["S", "2i", 0.0589, 0.9133, 0.3959], ["S", "2i", 0.0581, 0.876, 0.1244], ["S", "2i", 0.0752, 0.5581, 0.1751], ["S", "2i", 0.1279, 0.5891, 0.4228], ["S", "2i", 0.1569, 0.2522, 0.4667], ["S", "2i", 0.1799, 0.747, 0.6011], ["S", "2i", 0.252, 0.2593, 0.883], ["S", "2i", 0.2732, 0.0803, 0.7038], ["S", "2i", 0.2862, 0.6311, 0.8281], ["S", "2i", 0.3957, 0.9414, 0.1949], ["S", "2i", 0.3943, 0.2885, 0.1389], ["S", "2i", 0.43, 0.4662, 0.314], ["S", "2i", 0.4436, 0.6016, 0.0959], ["S", "2i", 0.4476, 0.1016, 0.3789], ["S", "2i", 0.4511, 0.7852, 0.4058]], "relaxed_in": "r²SCAN+rVV10", "starting_structure": "a measured one from the Crystallography Open Database"}, "ground_state": {"method": "r²SCAN+rVV10", "program": "our DFT code", "energy_above_hull_meV_per_atom": 0, "magnetic_order_without_4f_moments": "none"}, "notes_on_the_results": {"notes": ["Charges from +1 to −1 were calculated, in a supercell of 104 atoms whose images lie 12.8 Å apart. There, at one mean-value k-point, away from Γ, VASP relaxed 13 defect structures with PBEsol, and then, with r²SCAN+rVV10, the best at each charge that the defect held. A relaxation stops, often at its first step in the second functional, once it is predicted to gain under 4 meV more in the first or 8 meV in the second, and that gain is counted. One that runs out of steps may have up to 50 meV left. The size correction (after Kumagai and Oba) uses a static permittivity of 6.2 to 9.6 by axis. Of three sites it is on the one that is lowest at a charge of +1, by 0.18 and 0.38 eV in PBEsol. Its other charges were started only there, and on another site its levels may differ. Of the 16 sites that S has, only three were calculated.", "VASP then ran HSE06 on three of the defect's structures and on the perfect cell, with the atoms held. Those are the states that were stable in r²SCAN or might become so, and the hybrid hasn't tested any other charge. The valence-band top is the perfect cell's highest level, moved by r²SCAN's step from its k-point to the true top, and the gap of 3.3 eV is HSE06's by our DFT code. The 4f electrons of Pr are held in the core, so any band edge, level or trapping that they would bring is left out.", "As the Fermi level rises through the gap, the defect's charge goes from +1 to −1. (+1/−1) lies 1.69 eV above the valence-band top and 1.58 eV below the conduction-band bottom. It takes more than one electron at once (negative U), and there the charge 0 lies 0.33 eV higher.", "Counting from the valence-band top, the study from r²SCAN+rVV10's energies, in the same gap, has (+1/−1) at 1.65 eV.", "At a charge of +1, it has 1 P at 1.66 Å and 1 Pr at 2.87 Å, where S had 1 P at 2.02 Å and 1 Pr at 2.89 Å, and lies 0.5 Å off the site. At a charge of −1, it has 1 Pr at 2.20 Å and 1 Rb at 2.70 Å, where S had 1 P at 2.02 Å and 1 Pr at 2.89 Å (of which 1 P is now 3.26 Å away), and lies 1.7 Å off the site.", "HSE06 often makes so wide a gap too narrow, by a few tenths of an eV or, in the widest, by over 2 eV, so levels may lie further from one edge or both than is given, and one just inside the true gap may be missed."], "on_the_method": {"known_error": "Twenty donors' levels were 0.13 eV from measured ones on average, but the eight deeper than 0.1 eV were 0.3 off and the worst 1.2."}}, "run_times": {"this_property": ["Our DFT code, r²SCAN single point, 2 runs (52 atoms): 21 s (8 k-points) and 33 s (32 k-points) on 16 vCPUs (Intel Xeon).", "Our DFT code, r²SCAN single point with band energies, 4 runs (52 atoms): from 17 s (18 k-points, bands at 4 k-points) to 90 s (8 k-points, bands at 41 k-points) on 16 vCPUs (Intel Xeon), summing to 3.5 min.", "Our DFT code, HSE06 single point with band energies (52 atoms, 4 k-points, bands at 3 k-points): 13 min on 32 vCPUs (Intel Xeon).", "Our DFT code, r²SCAN DFPT Γ-point phonons, permittivity and Born charges with their ground state (52 atoms, 12 k-points, 16-point k-mesh for the field's response in a reduced basis): 2.4 h on 16 vCPUs (AMD EPYC).", "pydefect, finite-size charge corrections, 14 runs: 2 to 3 s each on 4 vCPUs, summing to 30 s.", "Its runs, timed or not, include those on the perfect crystal, and the semilocal search for the defect's structures."]}}